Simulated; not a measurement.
{"reaction": "Ti(nPr)Cl3 → TiCl3 + nPr", "what": "Loss of nPr from trichloro(propyl)titanium as a radical, in the gas", "ligands": {"nPr": "propyl"}, "about": "Each species is calculated as one uncharged molecule in vacuum, in its lowest form found, whatever its form in a real solid, liquid or vapour. Molecules are chosen to fill series, and some have never been made.", "series": ["Loss of nPr from M(nPr)Cl3 as a radical, in the gas", "Loss of X from TiCl3X as a radical, in the gas", "Loss of nPr from Ti(nPr)Z3 as a radical, in the gas"], "method": {"program": "The DFT code, in Gaussian basis sets, with all electrons and scalar relativity (X2C).", "structures": "Shapes, conformers and spins were searched with the learned potential OrbMol-v2. The lowest few of each spin were then relaxed in PBE0-D3(BJ), which also gave the harmonic vibrations. That used x2c-TZVPPall on C and H, and the energies' basis on other atoms.", "energies": "Single points on those structures, each with a search for lower electronic states, in x2c-TZVPPall (quadruple zeta from K on) with added diffuse functions, and with no counterpoise correction. Open shells are unrestricted, and so is a singlet where that lowers it. Each species has the spin that is lowest in ωB97M-V, which is the main method. ωB97M(2) is a double hybrid. Its second-order term can fail badly for a partly filled d shell, above all in the first row.", "CCSD(T)": "On restricted Hartree–Fock orbitals, in x2c-TZVPPall, plus MP2's change on going to x2c-QZVPPall with added diffuse functions. Hf to Hg instead have cc-pwCVTZ-PP and cc-pwCVQZ-PP, with core potentials. The valence is correlated, with any shells just under it, and the rest is frozen. It isn't extrapolated to a complete basis.", "thermal_terms": "An ideal gas at 1 bar, of rigid rotors with PBE0-D3(BJ)'s unscaled harmonic vibrations. The entropy of modes under about 100 cm⁻¹ is damped by Grimme's formula. Only one conformer counts, so entropies and free energies of floppy molecules are rough. All the methods share these terms, and the spin–orbit shift.", "charges_and_bond_orders": "Intrinsic charges and spin populations come from the DFT code's own form of intrinsic atomic orbitals, and bond orders are Wiberg–Mayer indices in similar orbitals.", "spin_orbit_coupling": "Only degenerate radicals' first-order lowering is counted, from their PBE0 orbitals, or for a free atom from the DFT code's built-in PBE atom."}, "check_against_measurements": "On 30 measured transition metals' bond enthalpies (nearly all to F, Cl or methyl, and none of them to Zr or Hf), ωB97M-V is off by a mean of 18 kJ/mol (4.8%), and passes the marks that were set beforehand. Its changes between like molecules are 23% off, and 47 of the 49 clear ones have the right sign. The other methods' mean errors are PBE0-D3(BJ) 3.7%, r²SCAN-D4 6.2%, ωB97M(2) 5.3%, CCSD(T) 3.8% on 25. CCSD(T)'s leaves out 1 case with a free Cu atom or opposed spins, withheld by a rule made after this check showed that such values can be far off.", "check_of_the_search": "Of 139 random reactions that were searched again, with 2.5 times the effort and other random starts, 0 of 263 species and 2 of 32 saddles came out over 4 kJ/mol lower. The largest fall in a barrier was 41 kJ/mol (13%). The reaction enthalpies moved by a mean of 0.1 kJ/mol (0.04%). That leaves out 1 whose repeat hadn't ended.", "doubts": ["Some of these results are doubtful; see the notes after them."], "products_less_reactants": {"enthalpy_at_298_K_kJ_per_mol": {"ωB97M-V": 196.3, "PBE0-D3(BJ)": 201.1, "r²SCAN-D4": 213.9, "ωB97M(2)": 216.9, "CCSD(T)": 222.9}, "agreement": "The 5 values agree on its sign. They span 27 kJ/mol, or 14% of ωB97M-V's.", "its_parts_kJ_per_mol": {"ωB97M-V electronic energy": 206.3, "spin–orbit shift": 0.0, "PBE0-D3(BJ) zero-point energy": -12.0, "heating to 298 K": 1.9}, "PBE0-D3(BJ)_entropy_at_298_K_J_per_mol_K": 183, "ωB97M-V_Gibbs_energy_at_1_bar_kJ_per_mol": {"298 K": 142, "500 K": 103, "700 K": 65}, "D3(BJ)_dispersion's_part_of_PBE0's_value_kJ_per_mol": 16.0}, "the_broken_bond_in_PBE0-D3(BJ)": {"ligand": "nPr", "distances_Å": {"Ti–C": 2.019}, "bond_order": 0.94, "relaxed_force_constant_N_per_m": 208, "ligand's_intrinsic_charge_e": -0.18, "ligand's_Bader_charge_e": -0.29, "electronic_energy_to_part_the_unrelaxed_fragments_kJ_per_mol": 251, "their_relaxation_afterwards_kJ_per_mol": {"the rest": -14, "the ligand": -25}}, "ceilings_on_the_rate": {"method": "A rough ceiling, as no path was searched: the equilibrium constant, times the rate at which the two products would rejoin if every collision of hard spheres 5 Å across did so, and at most kT/h. A barrier to rejoining, a change of spin or the need to line up makes the real rate lower, perhaps by powers of ten. It's the forward rate alone, in the high-pressure limit, so a small molecule at a reactor's pressure can be far slower, and a surface far faster. The rates aren't checked against measurements, and an error of 10 kJ/mol changes one 8-fold at 300 °C. The methods share their entropies, whose error can be tenfold too, and isn't in the spread.", "200 °C": {"log10_of_the_rate_per_s": {"ωB97M-V": -2.2, "PBE0-D3(BJ)": -2.7, "r²SCAN-D4": -4.1, "ωB97M(2)": -4.4, "CCSD(T)": -5.1}, "spread_across_methods_in_powers_of_ten": 2.9, "in_ωB97M-V": {"set_by": "the products' parting", "ΔH_kJ_per_mol": 195, "log10_of_the_prefactor_of_exp(−ΔH/RT)_per_s": 19.4}}, "300 °C": {"log10_of_the_rate_per_s": {"ωB97M-V": 1.6, "PBE0-D3(BJ)": 1.2, "r²SCAN-D4": 0.0, "ωB97M(2)": -0.3, "CCSD(T)": -0.8}, "spread_across_methods_in_powers_of_ten": 2.4, "in_ωB97M-V": {"set_by": "the products' parting", "ΔH_kJ_per_mol": 194, "log10_of_the_prefactor_of_exp(−ΔH/RT)_per_s": 19.3}}, "400 °C": {"log10_of_the_rate_per_s": {"ωB97M-V": 4.3, "PBE0-D3(BJ)": 3.9, "r²SCAN-D4": 2.9, "ωB97M(2)": 2.7, "CCSD(T)": 2.2}, "spread_across_methods_in_powers_of_ten": 2.1, "in_ωB97M-V": {"set_by": "the products' parting", "ΔH_kJ_per_mol": 193, "log10_of_the_prefactor_of_exp(−ΔH/RT)_per_s": 19.2}}}, "species": [{"species": "Ti(nPr)Cl3", "name": "trichloro(propyl)titanium", "formula": "C3H7Cl3Ti", "spin": "singlet", "starts_relaxed": {"by the learned potential": 24, "by DFT, until clearly higher": 3}, "in_PBE0-D3(BJ)": {"bonds_to_the_centre": [{"ligand": "nPr", "count": 1, "distances_Å": {"Ti–C": 2.019}, "bond_order": 0.94, "relaxed_force_constant_N_per_m": 208, "ligand's_intrinsic_charge_e": -0.18}, {"ligand": "Cl", "count": 3, "distances_Å": {"Ti–Cl": 2.183}, "bond_order": 1.01, "relaxed_force_constant_N_per_m": 245, "ligand's_intrinsic_charge_e": -0.35}], "angles_degrees": {"C–Ti–Cl": [104, 105], "Cl–Ti–Cl": [114]}, "centre's_charge_e": {"intrinsic": 1.24, "Bader": 2.0}, "dipole_moment_D": 2.18, "highest_filled_level_eV": -8.23, "orbital_gap_eV": 5.29, "zero_point_energy_kJ_per_mol": 253.5, "entropy_at_298_K_J_per_mol_K": 437, "strongest_harmonic_infrared_bands_[cm⁻¹,km/mol]": [[468, 58], [503, 144], [544, 89], [569, 44], [3124, 56]], "atoms_Å": "Ti 0.000 0.000 0.000; C -4.381 -0.002 -0.096; C -2.964 0.021 0.461; C -1.916 -0.051 -0.637; H -4.553 0.844 -0.764; H -4.563 -0.917 -0.663; H -5.118 0.048 0.709; H -2.820 0.932 1.049; H -2.830 -0.815 1.152; H -1.980 -0.980 -1.219; H -1.984 0.792 -1.338; Cl 0.177 1.918 1.028; Cl 1.196 -0.139 -1.821; Cl 0.180 -1.739 1.307"}}, {"species": "TiCl3", "name": "titanium trichloride", "formula": "Cl3Ti", "spin": "doublet", "⟨S²⟩_in_ωB97M-V": 0.753, "starts_relaxed": {"by the learned potential": 16, "by DFT, until clearly higher": 5}, "in_PBE0-D3(BJ)": {"bonds_to_the_centre": [{"ligand": "Cl", "count": 3, "distances_Å": {"Ti–Cl": 2.19}, "bond_order": 0.99, "relaxed_force_constant_N_per_m": 248, "ligand's_intrinsic_charge_e": -0.4}], "angles_degrees": {"Cl–Ti–Cl": [120]}, "centre's_charge_e": {"intrinsic": 1.18, "Bader": 1.81}, "centre's_intrinsic_spin_population": 1.08, "dipole_moment_D": 0.0, "highest_filled_level_eV": -7.67, "orbital_gap_eV": 4.49, "zero_point_energy_kJ_per_mol": 9.9, "entropy_at_298_K_J_per_mol_K": 333, "strongest_harmonic_infrared_bands_[cm⁻¹,km/mol]": [[503, 340]], "atoms_Å": "Ti 0.000 0.000 0.000; Cl 0.498 -2.129 0.122; Cl -1.982 0.623 -0.694; Cl 1.484 1.506 0.572"}}, {"species": "nPr", "name": "propyl radical", "formula": "C3H7", "smiles": "[CH2]CC", "spin": "doublet", "⟨S²⟩_in_ωB97M-V": 0.753}], "notes_on_the_results": {"doubts": ["ωB97M-V's reaction energy is 27 kJ/mol below CCSD(T)'s 233 (both electronic), so the main value is unsure."]}, "run_times": ["search over shapes, conformers and spins, with the learned potential OrbMol-v2, 3 runs (4 to 14 atoms): 17 to 59 s each on 4 vCPUs (AMD EPYC).", "PBE0-D3(BJ) relaxations and vibrations, in the DFT code (14 atoms): 239 s on 8 vCPUs (AMD EPYC).", "single points in four functionals, with PBE0's charges and bond orders, in the DFT code (14 atoms): 255 s on 8 vCPUs (AMD EPYC).", "PBE0-D3(BJ) relaxations and vibrations, in the DFT code, 2 runs (4 to 10 atoms): 15 to 280 s each on 4 vCPUs (AMD EPYC).", "single points in four functionals, with PBE0's charges and bond orders, in the DFT code, 2 runs (4 to 10 atoms): 35 to 59 s each on 4 vCPUs (AMD EPYC).", "CCSD(T) in a triple-zeta basis, and MP2 in a quadruple-zeta one, in the DFT code (14 atoms): 256 s on 16 vCPUs (AMD EPYC).", "CCSD(T) in a triple-zeta basis, and MP2 in a quadruple-zeta one, in the DFT code, 2 runs (4 to 10 atoms): 22 to 104 s each on 8 vCPUs (AMD EPYC).", "PBE0-D3(BJ) single points of the two unrelaxed fragments, in the DFT code (4 atoms): 10 s on 4 vCPUs (AMD EPYC)."]}